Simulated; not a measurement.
{"formula": "BaCaO2", "space_group": "Pnma", "property": "electric field gradients and quadrupole couplings", "method": {"name": "r²SCAN", "program": "dft", "known_error": "In our tests on 74 crystals, 83 quadrupole couplings of various elements lay typically 10% from the measured ones, and within 25% four times in five, though small ones can be far off."}, "notes": ["The gradients are for atoms at rest. Vzz is the tensor's principal value of largest size. A coupling is the size of eQVzz/h, for the isotope's tabulated quadrupole moment Q (Stone, IAEA, INDC(NDS)-0833, 2021). A site's number counts its element's sites in the structure's order.", "The remaining notes are on the crystal's structure and ground state.", "The gap in r²SCAN is typically 20 to 30% too narrow, by our tests."], "caution": "Some of these results are doubtful; see the notes after them.", "structure": {"cell": {"a": 6.256, "b": 3.713, "c": 12.127}, "sites": [["Ba", "4c", 0.0896, 0.25, 0.1421], ["Ca", "4c", 0.413, 0.25, 0.8926], ["O", "4c", 0.1561, 0.25, 0.752], ["O", "4c", 0.2158, 0.25, 0.4817]], "relaxed_in": "r²SCAN", "starting_structure": "a calculated one from the Materials Project"}, "values": {"sites": {"Ba": {"Vzz_1e21_V_per_m2": 7.19, "asymmetry": 0.06, "isotope": "137Ba", "quadrupole_coupling_size_MHz": 41.0, "highest_NQR_line_MHz": 20.5}, "Ca": {"Vzz_1e21_V_per_m2": 2.47, "asymmetry": 0.69, "isotope": "43Ca", "quadrupole_coupling_size_MHz": 2.43, "highest_NQR_line_MHz": 0.496}, "O1": {"Vzz_1e21_V_per_m2": -1.43, "asymmetry": 0.84, "Vzz_axis": "at 38° to its shortest bond (to Ca)", "isotope": "17O", "quadrupole_coupling_size_MHz": 0.888, "highest_NQR_line_MHz": 0.241}, "O2": {"Vzz_1e21_V_per_m2": 1.33, "asymmetry": 0.03, "Vzz_axis": "at 55° to its shortest bond (to Ca)", "isotope": "17O", "quadrupole_coupling_size_MHz": 0.824, "highest_NQR_line_MHz": 0.247}}}, "ground_state": {"method": "r²SCAN", "program": "dft", "energy_above_hull_meV_per_atom": 59, "magnetic_order": "none"}, "notes_on_the_results": {"notes": ["By Löwdin's projections, O1's p orbital along the axis of Vzz holds 1.69 electrons, and the two across it 1.66 each on average; O2's p orbital along the axis of Vzz holds 1.66 electrons, and the two across it 1.68 each on average. These counts move charge from anions to cations, so they compare only between sites with like neighbours, and to about 0.03 electron. In our tests an imbalance of under 0.2 electron followed the gradient poorly.", "Where the asymmetry is near 1, Vzz's sign and axis say little."]}, "run_times": {"this_property": ["r²SCAN single point with electric field gradients (16 atoms, 150 k-points): 9 s on 4 vCPUs (AMD EPYC).", "r²SCAN single point (16 atoms, 150 k-points): 17 s on 4 vCPUs (AMD EPYC).", "Together these used 1.7 vCPU-minutes."]}}